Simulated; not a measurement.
{"material": "amorphous Si oxynitride with 78% N", "nominal_atomic_percent": {"N": 46.02, "O": 12.98, "Si": 41.0}, "how_its_cells_were_made": "The learned potential PET-MAD-S 1.6 cooled 6 melts of about 100 atoms (starting temperature 3500 to 4300 K) at 78 to 95 K/ps, with its pressure corrected to DFT's, to 45% of their starting temperature, and then to 300 K in a few ps. VASP, in r²SCAN+rVV10 without spin, then relaxed each glass's atoms and volume at 0 K. Springs kept the hot anions from pairing. So fast a quench leaves more disorder than a real glass has, and the composition may really crystallise or unmix.", "cell": "Number 6 of 6. One cell's values scatter about the glass's.", "atoms_in_the_cell": {"N": 46, "O": 13, "Si": 41}, "structure": {"method": "A learned potential's quench, last relaxed in r²SCAN+rVV10 by our DFT code.", "cubic_cell_side_angstrom": 10.447, "positions_angstrom": {"N": [[4.12, 7.05, 5.1], [3.85, 4.94, 0.8], [2.8, 6.79, 2.21], [8.54, 9.08, 7.62], [7.26, 2.41, 5.7], [6.08, 6.27, 2.34], [1.68, 8.06, 4.76], [9.75, 2.31, 0.78], [8.9, 9.89, 1.27], [4.4, 2.31, 4.54], [3.91, 4.69, 3.45], [5.62, 5.07, 8.71], [7.97, 3.72, 8.39], [3.48, 6.47, 7.58], [0.89, 4.65, 1.54], [8.25, 6.45, 8.2], [6.4, 9.15, 2.35], [4.28, 2.52, 1.86], [8.58, 1.84, 2.86], [5.03, 4.52, 5.97], [8.37, 7.34, 2.08], [4.83, 2.31, 9.68], [9.4, 1.96, 7.5], [5.02, 9.95, 4.92], [0.41, 7.34, 7.62], [1.96, 6.09, 9.8], [10.1, 1.44, 4.83], [10.09, 4.72, 6.76], [2.21, 3.1, 10.34], [2.25, 8.53, 9.28], [4.19, 1.53, 6.9], [8.74, 4.65, 2.3], [6.9, 3.0, 1.02], [9.13, 7.46, 5.8], [0.25, 4.04, 9.27], [3.09, 3.87, 7.99], [2.99, 8.97, 6.71], [1.36, 2.6, 6.44], [4.61, 10.0, 8.77], [7.07, 8.62, 9.87], [0.48, 10.04, 6.51], [2.21, 5.39, 5.56], [6.72, 8.01, 4.73], [9.84, 7.88, 10.11], [6.02, 8.23, 7.13], [2.36, 0.47, 4.74]], "O": [[6.11, 1.07, 3.01], [0.64, 8.39, 2.06], [0.13, 4.04, 4.27], [6.63, 0.56, 0.32], [1.96, 2.62, 3.33], [0.27, 6.39, 3.42], [6.67, 1.44, 8.38], [0.61, 0.59, 2.5], [2.25, 0.86, 8.32], [7.61, 5.51, 0.04], [7.77, 10.43, 4.59], [4.72, 7.56, 9.72], [6.37, 3.58, 3.55]], "Si": [[4.39, 5.8, 2.22], [5.91, 2.51, 2.39], [3.86, 5.37, 4.99], [2.25, 5.61, 1.07], [3.3, 7.12, 9.11], [1.12, 1.33, 3.86], [8.44, 8.02, 9.01], [9.62, 8.32, 1.36], [4.95, 1.16, 8.36], [6.33, 10.12, 3.79], [3.52, 3.04, 3.29], [7.66, 5.83, 1.59], [7.22, 5.21, 8.91], [2.93, 9.75, 8.27], [9.55, 6.3, 7.02], [5.79, 3.24, 5.08], [5.16, 8.31, 5.57], [9.99, 8.67, 6.81], [10.33, 4.93, 2.93], [0.85, 7.54, 9.27], [9.66, 3.62, 8.04], [2.66, 7.16, 6.11], [6.43, 2.02, 10.16], [4.0, 0.84, 5.26], [6.9, 7.67, 3.03], [7.2, 9.61, 0.88], [7.72, 2.34, 7.37], [7.59, 8.13, 6.32], [0.13, 1.31, 6.45], [3.84, 3.22, 0.38], [0.94, 4.25, 5.7], [8.48, 3.09, 1.72], [4.46, 4.98, 7.59], [0.59, 3.35, 0.4], [9.61, 0.89, 1.83], [5.65, 8.6, 8.83], [1.93, 4.35, 9.11], [1.46, 7.46, 3.17], [2.7, 2.27, 7.43], [8.41, 1.5, 4.51], [1.85, 9.52, 5.56]]}}, "density": {"method": "The volume that VASP's r²SCAN+rVV10 gave after the learned potential's quench.", "known_error": "It was 4% from the measured density (root mean square) in 45 oxide glasses and dense films.", "g_per_cm3": 2.92}, "thermal_conductivity": {"method": "Calculated by the harmonic theory of Allen and Feldman, in r²SCAN+rVV10 without spin, by our plane-wave PAW DFT code. That relaxed the cell's atoms again at its volume, to 0.003 eV/Å, and found its force constants by perturbation theory, at 500 eV and Γ. They were interpolated to 4×4×4 wavevectors, with the long-ranged forces of the Born charges. A mode's diffusivity sums its couplings to the others by the heat flux, and we gave that sum's delta function a Gaussian's standard deviation of 1.8 meV, which is four spacings of the lower half of the modes. The modes have Bose–Einstein statistics, and the structure is frozen at every temperature. Anharmonicity, the long free paths of sound waves, any electrons' heat and a film's interfaces are left out.", "known_error": "It usually reads low, and it failed its check on films. For about 55 bulk oxide glasses at room temperature, it gave a median 0.8 of the measured value, and 0.65 to 1.1 for eight in ten. About a quarter of those were measured as diffusivities, which we multiplied by our own heat capacities. For 19 oxide and nitride films the median was 0.8 too, but that range was 0.5 to 1.6, and it predicted the changes between one laboratory's films no better than assuming none. In–Zn and In–Ga–Zn oxides read 0.45 to 0.75, and no oxide of Hf or Zr could be checked. Other temperatures are nearly unchecked, and the cold values can be much lower still, as Si₃N₄'s was at 100 K.", "cautions": ["Some of these results are doubtful; see the notes after them."], "at_300_k_w_per_m_k": 1.35, "along_x_y_and_z_at_300_k_w_per_m_k": [1.49, 1.34, 1.23], "by_temperature_w_per_m_k": {"100 K": 0.479, "150 K": 0.786, "200 K": 1.03, "250 K": 1.21, "300 K": 1.35, "400 K": 1.55, "500 K": 1.66, "600 K": 1.73}, "notes_on_the_results": {"cautions": ["In this cell, halving or doubling the Gaussian changes the value at 100 K by 15%."]}}, "dielectric_response": {"method": "Perturbation theory in r²SCAN+rVV10 by our DFT code, on a shifted 2×2×2 mesh, with the ions' part from the harmonic modes at Γ. One soft mode can dominate that part in a cell.", "known_error": "These weren't themselves checked against measurements. In 356 oxide cells both constants were a median 2% above those of a method in VASP, whose static constant erred by about 25% against measured oxides. That one was 1.6 to 1.8 times too high for five of nine films with much La or Zr, and only 0.4 to 0.6 of the four highest measured constants, those of Nb₂O₅, SrTa₂O₆, LaLuO₃ and a bismuth borate.", "electronic_dielectric_constant": 3.68, "static_dielectric_constant": 7.77, "mean_born_charges_e": {"N": -2.36, "O": -2.0, "Si": 3.29}}, "run_times": ["r²SCAN+rVV10 relaxation, perturbation theory with a field and Allen–Feldman sums in our DFT code (100 atoms): 271 s on 16 vCPUs (AMD EPYC)."]}